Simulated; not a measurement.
{"formula": "Ba2CaFeO6", "space_group": "Fm-3m", "property": "phonon spectrum", "method": {"name": "harmonic phonons by finite displacements in r²SCAN+U", "program": "The DFT code for the forces and phonopy 4.13 for the interpolation, with our own scripts for the force constants and sums", "known_error": "In our tests on crystals that r²SCAN makes magnetic metals, the highest optical frequency at Γ, without any longitudinal shift, was typically 4% from the measured one and at worst 19% (12 crystals), but it gave a stable ferromagnet (hcp Co) a large imaginary mode in two programs."}, "notes": ["The force constants are from frozen waves at 3 distinct wavevectors, on a superlattice that is at least 11 Å across.", "The electrons are smeared by 0.15 eV, which weakens any anomaly that comes from the Fermi surface.", "The sums over the modes are given whether or not the crystal survives to each temperature, and leave out anharmonicity, thermal expansion, the electrons' part and the spins' part.", "The k-points can move a metal's low modes far: in our tests a denser mesh raised one by half in one metal, and made a large imaginary one real in another.", "An instability that the Fermi surface causes between the calculated wavevectors could be missed, as could a weak one to a uniform strain.", "The Debye temperature is that of a Debye spectrum with the same mean frequency, and can lie far from the usual one, which rests on the sound waves.", "The dispersion's lines are in the reciprocal axes of the conventional cell, and run from Γ up to the wave that doubles the primitive cell. A point with * is interpolated, which is least sure for the lowest branches, and can make a real mode imaginary.", "The remaining notes are on the crystal's structure and ground state.", "r²SCAN+U can choose the wrong magnetic order, or give one to a crystal that really has none."], "caution": "Some of these results are doubtful; see the notes after them.", "values": {"has_imaginary_modes": false, "highest_frequency_cm-1": 679, "optical_frequencies_at_gamma_cm-1": [111, 111, 111, 124, 124, 124, 137, 137, 137, 242, 242, 242, 264, 264, 264, 321, 321, 321, 382, 382, 382, 516, 516, 542, 542, 542, 679], "frequencies_at_zone_boundary_cm-1": {"X": [79, 82, 82, 90, 97, 97, 138, 138, 143, 186, 193, 193, 237, 237, 254, 259, 274, 274, 334, 334, 361, 361, 364, 419, 489, 532, 532, 532, 535, 605], "L": [80, 85, 85, 92, 92, 92, 150, 164, 164, 167, 167, 208, 231, 242, 248, 248, 266, 266, 335, 335, 357, 367, 367, 391, 510, 510, 532, 532, 599, 625]}, "dispersion_cm-1": {"(ζ, 0, 0)": {"ζ = 0": [0, 0, 0, 111, 111, 111, 124, 124, 124, 137, 137, 137, 242, 242, 242, 264, 264, 264, 321, 321, 321, 382, 382, 382, 516, 516, 542, 542, 542, 679], "ζ = 1/2*": [57, 57, 80, 96, 105, 105, 134, 137, 137, 159, 159, 180, 244, 246, 246, 248, 267, 267, 329, 329, 342, 370, 370, 401, 506, 518, 540, 540, 545, 651], "ζ = 1": [79, 82, 82, 90, 97, 97, 138, 138, 143, 186, 193, 193, 237, 237, 254, 259, 274, 274, 334, 334, 361, 361, 364, 419, 489, 532, 532, 532, 535, 605]}, "(ζ, ζ, 0)": {"ζ = 0": [0, 0, 0, 111, 111, 111, 124, 124, 124, 137, 137, 137, 242, 242, 242, 264, 264, 264, 321, 321, 321, 382, 382, 382, 516, 516, 542, 542, 542, 679], "ζ = 1/2*": [72, 76, 87, 88, 99, 100, 152, 155, 160, 163, 168, 192, 234, 240, 252, 255, 264, 266, 333, 339, 344, 371, 377, 393, 507, 509, 530, 540, 574, 630], "ζ = 1": [79, 82, 82, 90, 97, 97, 138, 138, 143, 186, 193, 193, 237, 237, 254, 259, 274, 274, 334, 334, 361, 361, 364, 419, 489, 532, 532, 532, 535, 605]}, "(ζ, ζ, ζ)": {"ζ = 0": [0, 0, 0, 111, 111, 111, 124, 124, 124, 137, 137, 137, 242, 242, 242, 264, 264, 264, 321, 321, 321, 382, 382, 382, 516, 516, 542, 542, 542, 679], "ζ = 1/4*": [55, 55, 74, 100, 106, 106, 137, 142, 142, 152, 152, 163, 237, 253, 253, 258, 258, 259, 328, 328, 336, 376, 376, 389, 513, 513, 537, 537, 562, 660], "ζ = 1/2": [80, 85, 85, 92, 92, 92, 150, 164, 164, 167, 167, 208, 231, 242, 248, 248, 266, 266, 335, 335, 357, 367, 367, 391, 510, 510, 532, 532, 599, 625]}}, "density_of_states": {"bin_width_cm-1": 40, "percent_of_modes": [0, 5, 15, 9, 11, 3, 17, 0, 10, 9, 1, 0, 6, 8, 3, 2, 1]}, "mean_frequency_cm-1": 282, "mean_frequency_by_element_cm-1": {"Ba": 92, "Ca": 246, "Fe": 281, "O": 351}, "debye_temperature_of_the_mean_frequency_K": 540, "widest_gap_cm-1": 70, "branch_groups": [{"branches": 6, "range_cm-1": [0, 111], "kinetic_energy_percent": {"Ba": 95}}, {"branches": 6, "range_cm-1": [124, 208], "kinetic_energy_percent": {"O": 71, "Fe": 20}}, {"branches": 6, "range_cm-1": [230, 274], "kinetic_energy_percent": {"O": 55, "Ca": 42}}, {"branches": 6, "range_cm-1": [321, 419], "kinetic_energy_percent": {"O": 78, "Fe": 22}}, {"branches": 6, "range_cm-1": [489, 679], "kinetic_energy_percent": {"O": 94}}], "zero_point_energy_meV_per_atom": 52.4, "vibrational_free_energy_meV_per_atom": {"50 K": 52, "100 K": 50, "200 K": 37, "298 K": 16, "600 K": -87, "1000 K": -281}, "vibrational_entropy_J_per_K_mol_atoms": {"50 K": 2.0, "100 K": 6.9, "200 K": 16.6, "298 K": 24.4, "600 K": 40.1, "1000 K": 52.5}, "isochoric_heat_capacity_J_per_K_mol_atoms": {"50 K": 4.3, "100 K": 10.3, "200 K": 17.6, "298 K": 20.8, "600 K": 23.8, "1000 K": 24.5}, "isochoric_specific_heat_at_298_K_J_per_g_K": 0.447, "mean_on_site_force_constant_N_per_m": {"Ba": 74, "Ca": 151, "Fe": 310, "O": 139}, "rms_displacement_along_one_axis_at_298_K_Å": {"Ba": 0.087, "Ca": 0.069, "Fe": 0.062, "O": 0.093}, "rms_displacement_along_one_axis_at_0_K_Å": {"Ba": 0.038, "Ca": 0.043, "Fe": 0.037, "O": 0.062}}, "structure": {"cell": {"a": 8.237}, "sites": [["Ba", "8c", 0.25, 0.25, 0.25], ["Ca", "4a", 0, 0, 0], ["Fe", "4b", 0.5, 0.5, 0.5], ["O", "24e", 0.2753, 0, 0]], "relaxed_in": "r²SCAN+U (U = 2.5 eV on Fe)", "starting_structure": "a calculated one from the Open Quantum Materials Database"}, "ground_state": {"method": "r²SCAN+U", "program": "dft", "energy_above_hull_meV_per_atom": 76, "magnetic_order": "ferromagnetic"}, "notes_on_the_results": {"notes": ["The zone's boundary is listed only where a wave doubles the cell. The softest mode there has 100% of its kinetic energy on Ba, and moves the atoms mostly along the wavevector. Ba moves furthest.", "It's calculated as a metal, without LO–TO splitting, so if the real crystal has a gap, the top of each band of modes may be too low.", "The forces are those of its calculated ferromagnetic order at 0 K.", "The remaining notes are on the crystal's structure and ground state.", "The Fe ions lie on a symmetry axis and, by a rough count from the net moment, may have their d level partly filled. Uniform strains that split it led to no clearly lower state, but no run started from a Jahn–Teller distortion that alternates from ion to ion. So r²SCAN+U could have missed a gap that needs such a distortion, or an order of the orbitals or charges.", "The crystal comes out as a metal with its U, which suits insulators: a U favours moments, and an order of charges or orbitals that would open a gap can be missed."]}, "run_times": {"this_property": ["r²SCAN+U single point (10 atoms, 8×8×8 k-mesh, spin-polarised): 20 s on 4 vCPUs (AMD EPYC).", "r²SCAN+U single point, 12 runs (spin-polarised): from 30 s (10 atoms, 8×8×8 k-mesh) to 78 s (20 atoms, 256 k-points) on 16 vCPUs (AMD EPYC), summing to 11 min.", "phonopy, phonon spectrum and thermal properties from given force constants (10 atoms): 2 s on 4 vCPUs (AMD EPYC).", "phonopy, phonon density of states from given force constants (10 atoms): 2 s on 4 vCPUs (AMD EPYC).", "phonopy, phonon dispersion from given force constants (10 atoms): 2 s on 4 vCPUs (AMD EPYC).", "Together these used 3.0 vCPU-hours."]}}